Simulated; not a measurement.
{"formula": "CePu2O4", "space_group": "Fd-3m", "property": "orbital make-up of the electronic states", "method": {"name": "r²SCAN+U (U = 1 eV on Ce and 1 eV on Pu), with Löwdin's projections of the states", "program": "dft", "known_error": "We haven't tested it with a U on an f shell, and without a U another choice of orbitals often changes a share by 10 to 60% of itself, and typically moves a centre by 0.1 eV, or by 0.3 for an early metal's d and 0.7 for a metal's p."}, "notes": ["The DFT code projects the states on free atoms' orbitals, made orthogonal by Löwdin's method, and our own script averages over energy, so counts and shares are approximate.", "A shell's centre is the mean energy of the middle 80% of its filled states, over all its element's atoms, and its marks are the means around their 10% and 90% points. Its count includes its share of the bonds, so a formally empty shell has one too.", "What a shell has below the lowest energy that is counted, as in the 2s bands of N, O and F, is left out, so its count can be short.", "Energies are from the Fermi level, and states are counted down to −12 eV. A shell may have gaps between its marks, so its centre is a mean and needn't be a level. Weight in a distant band can pull a mark far out, and the centre too.", "The U lowers the filled states of the shell that it acts on and raises the empty ones, so these figures depend on its size.", "In reality the 5f states of Pu are much changed by spin–orbit coupling and by correlation, which are left out, so their figures are only a rough guide.", "Densities of states are of both spins, and are converged to about 5%, except beside narrow peaks and in dips. Those at the Fermi level are averaged over about 0.1 eV, so beside a steep edge they take in its tail.", "The rest of the states lies in shells that aren't named, such as most elements' outer s, or in no orbital, as between the atoms. Most metals' empty p shells aren't projected on, so their neighbours' counts and shares take in part of that weight.", "The d shells of Ce and Pu are wide enough to take in part of the neighbours' states, so their weight in the filled states and at the Fermi level can be too high.", "These states are calculated without spin–orbit coupling, which would split Ce 4f.", "The remaining notes are on the crystal's structure and ground state.", "r²SCAN+U can choose the wrong magnetic order, or give one to a crystal that really has none."], "caution": "The crystal's structure or ground state is in some doubt; see the notes after the results.", "values": {"filled_shells": {"Ce 5d": {"electrons_per_atom": 1.2, "centre_eV": -5.58, "lower_mark_eV": -6.6, "upper_mark_eV": -1.9}, "Ce 4f": {"electrons_per_atom": 1.3, "centre_eV": -0.89, "lower_mark_eV": -3.2, "upper_mark_eV": -0.3}, "Pu 6d": {"electrons_per_atom": 1.2, "centre_eV": -5.71, "lower_mark_eV": -6.8, "upper_mark_eV": -1.8}, "Pu 5f": {"electrons_per_atom": 5.3, "centre_eV": -1.89, "lower_mark_eV": -3.9, "upper_mark_eV": -1.3}, "O 2p": {"electrons_per_atom": 4.7, "centre_eV": -5.65, "lower_mark_eV": -6.6, "upper_mark_eV": -4.8}}, "states_at_the_fermi_level_per_eV_per_atom": 0.48, "mean_states_per_eV_per_atom_in_ranges_from_the_fermi_level": {"−1.5 to 0 eV": 0.4, "−0.3 to 0 eV": 0.37, "0 to 0.3 eV": 0.58, "0 to 1.5 eV": 0.95}, "shares_at_the_fermi_level_percent": {"Pu 5f": 50, "Pu 6d": 19, "Ce 4f": 13, "Ce 5d": 8, "O 2p": 3, "the rest": 6}, "states_at_the_fermi_level_per_eV_per_atom_of_its_element": {"Ce 5d": 0.28, "Ce 4f": 0.44, "Pu 6d": 0.33, "Pu 5f": 0.85, "O 2p": 0.023}}, "structure": {"origin_choice": 2, "cell": {"a": 10.03}, "sites": [["Ce", "8a", 0.125, 0.125, 0.125], ["Pu", "16d", 0.5, 0.5, 0.5], ["O", "32e", 0.2609, 0.2609, 0.2609]], "relaxed_in": "r²SCAN+U (U = 1 eV on Ce and 1 eV on Pu)", "starting_structure": "a calculated one from the Open Quantum Materials Database"}, "ground_state": {"method": "r²SCAN+U", "program": "dft", "energy_above_hull_meV_per_atom": 145, "magnetic_order": "ferromagnetic"}, "notes_on_the_results": {"notes": ["Within 1.5 eV of the Fermi level the density of states, per eV and atom and averaged over about 0.1 eV, is highest (1.74) at the lower end of that range. Within 1.5 eV of the Fermi level it is lowest (0.039) at −0.65 eV.", "The remaining notes are on the crystal's structure and ground state.", "The lowest calculated mixture of competing phases rests on the fitted energy of Pu, with which that metal's compounds can be off by 1 eV for each of its atoms. Alloys and other metal-rich compounds of Pu are left out in r²SCAN+U, and one of them might lower the mixture.", "The ground state's moments on plutonium are the spins alone, without the orbital moments that spin–orbit coupling brings. The real moments on plutonium, and their order, may be quite different, or they may vanish.", "An order of the f orbitals strains the crystal by up to 0.3% and shifts atoms by up to 0.04 Å, which is averaged out in the structure that is given.", "The electrons with a U may settle in several states, and this is the lowest that a search found in this cell.", "The crystal comes out as a metal with its U, which suits insulators: a U favours moments, and an order of charges or orbitals that would open a gap can be missed."]}, "run_times": {"this_property": ["r²SCAN+U single point with density of states (14 atoms, 6×6×6 k-mesh, 12×12×12 k-mesh for the density of states, spin-polarised): 7.3 min on 16 vCPUs (Intel Xeon)."]}}